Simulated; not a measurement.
{"series": "Core levels after adsorption of the compounds M(NMe2)4 on bare Ge(100), with buckled dimers (p(2×2))", "what_changes": "the central atom M", "about": "These values are gathered from the members' own records, and the series may have further members that aren't given here. A pair of members is compared in the methods that have both. The methods disagree on it if two put it in opposite orders, each by more than any stated margin, and it's otherwise too close to tell if one is within that margin. Signs are counted likewise. A percentage is null where the mean size is within the margin. Agreement between methods doesn't show that they're right.", "quantities": [{"quantity": "shift of the named atom's line from the free molecule's, in eV", "methods_and_checks": ["Plane-wave PAW DFT in VASP 6.6.1, as the difference of total energies with and without a core hole, corrected on a surface for the hole's periodic images. Each functional takes the same structure, which r²SCAN+rVV10 in our DFT code relaxed, mostly from a learned potential's proposal. Each element's binding energies are tied to one measured line, so the functionals' agreement on their size shows little, and it's their changes between members that test them. The runs have a frozen core, and on our test molecules r²SCAN's 2p shifts of Al, Si, P and S were on average 6 to 7% larger than all-electron PySCF's, by up to 0.6 eV, and some metals' were off by as large a share or more. A small shift whose initial- and final-state parts nearly cancel can be off by a larger one. A member with unlike atoms of an element gives the sort that its note names. Unless the quantity names an element, that atom can be of another element from one member to the next, as the one that binds comes first. Outside metals each face has its own zero, its vacuum level, so a change of binding energy between faces includes that of their potentials, and spectra wouldn't show it as it stands. Members can differ in their site and coverage, and their own records have the known errors."], "members": [{"member": "Ti(NMe2)4", "note": "2p3/2 of Ti in Ti(NMe2)4, bonded to 4 N, and to Ge of the surface; counted from free Ti(NMe2)4's Ti bonded to 4 N; its own record has a doubt; its sort is unchecked against measurements. Its energy was slow to settle, probably as electrons drifted into a level that the hole pulls down, so every functional's value may include some or all of that transfer.", "HSE06": -0.12, "PBEsol": -0.06}, {"member": "Zr(NMe2)4", "note": "3d5/2 of Zr in Zr(NMe2)4, bonded to 4 N, and to 2 Ge of the surface; counted from free Zr(NMe2)4's Zr bonded to 4 N; its own record has a doubt; its sort is unchecked against measurements. Its energy was slow to settle, probably as electrons drifted into a level that the hole pulls down, so every functional's value may include some or all of that transfer.", "HSE06": 0.51, "PBEsol": 0.44}, {"member": "Sn(NMe2)4", "note": "3d5/2 of Sn in Sn(NMe2)4, bonded to 4 N; counted from free Sn(NMe2)4's Sn bonded to 4 N; its own record has a doubt; its sort is unchecked against measurements. Its energy was slow to settle, probably as electrons drifted into a level that the hole pulls down, so every functional's value may include some or all of that transfer.", "HSE06": -0.39, "PBEsol": -0.61}, {"member": "Hf(NMe2)4", "note": "4f7/2 of Hf in Hf(NMe2)4, bonded to 4 N, and to 2 Ge of the surface; counted from free Hf(NMe2)4's Hf bonded to 4 N; its own record has a doubt; its sort is unchecked against measurements. Its energy was slow to settle, probably as electrons drifted into a level that the hole pulls down, so every functional's value may include some or all of that transfer.", "HSE06": 0.81, "PBEsol": 0.74}]}, {"quantity": "N 1s binding energy from the clean face's vacuum level, in eV", "methods_and_checks": ["Plane-wave PAW DFT in VASP 6.6.1, as the difference of total energies with and without a core hole, corrected on a surface for the hole's periodic images. Each functional takes the same structure, which r²SCAN+rVV10 in our DFT code relaxed, mostly from a learned potential's proposal. Each element's binding energies are tied to one measured line, so the functionals' agreement on their size shows little, and it's their changes between members that test them. The runs have a frozen core, and on our test molecules r²SCAN's 2p shifts of Al, Si, P and S were on average 6 to 7% larger than all-electron PySCF's, by up to 0.6 eV, and some metals' were off by as large a share or more. A small shift whose initial- and final-state parts nearly cancel can be off by a larger one. A member with unlike atoms of an element gives the sort that its note names. Unless the quantity names an element, that atom can be of another element from one member to the next, as the one that binds comes first. Outside metals each face has its own zero, its vacuum level, so a change of binding energy between faces includes that of their potentials, and spectra wouldn't show it as it stands. Members can differ in their site and coverage, and their own records have the known errors."], "members": [{"member": "Ti(NMe2)4", "note": "1s of N in Ti(NMe2)4, bonded to 2 C and Ti, and to Ge of the surface; its sort is unchecked against measurements", "r²SCAN": 403.64, "HSE06": 403.68, "PBEsol": 403.71}, {"member": "Zr(NMe2)4", "note": "1s of N in Zr(NMe2)4, bonded to 2 C and Zr, and to Ge of the surface; its sort is unchecked against measurements", "r²SCAN": 403.71, "HSE06": 403.71, "PBEsol": 403.76}, {"member": "Sn(NMe2)4", "note": "1s of N in Sn(NMe2)4, bonded to 2 C and Sn, and to Ge of the surface; its own record has a doubt; its sort is unchecked against measurements. Its energy was slow to settle, probably as electrons drifted into a level that the hole pulls down, so every functional's value may include some or all of that transfer.", "HSE06": 404.09, "PBEsol": 403.96}, {"member": "Hf(NMe2)4", "note": "1s of N in Hf(NMe2)4, bonded to 2 C and Hf, and to Ge of the surface; its sort is unchecked against measurements", "r²SCAN": 403.74, "HSE06": 403.76, "PBEsol": 403.82}]}, {"quantity": "C 1s binding energy from the clean face's vacuum level, in eV", "methods_and_checks": ["Plane-wave PAW DFT in VASP 6.6.1, as the difference of total energies with and without a core hole, corrected on a surface for the hole's periodic images. Each functional takes the same structure, which r²SCAN+rVV10 in our DFT code relaxed, mostly from a learned potential's proposal. Each element's binding energies are tied to one measured line, so the functionals' agreement on their size shows little, and it's their changes between members that test them. The runs have a frozen core, and on our test molecules r²SCAN's 2p shifts of Al, Si, P and S were on average 6 to 7% larger than all-electron PySCF's, by up to 0.6 eV, and some metals' were off by as large a share or more. A small shift whose initial- and final-state parts nearly cancel can be off by a larger one. A member with unlike atoms of an element gives the sort that its note names. Unless the quantity names an element, that atom can be of another element from one member to the next, as the one that binds comes first. Outside metals each face has its own zero, its vacuum level, so a change of binding energy between faces includes that of their potentials, and spectra wouldn't show it as it stands. Members can differ in their site and coverage, and their own records have the known errors."], "members": [{"member": "Ti(NMe2)4", "note": "1s of C in Ti(NMe2)4, bonded to 3 H and N; its sort is unchecked against measurements", "r²SCAN": 290.73, "HSE06": 290.75, "PBEsol": 290.61}, {"member": "Zr(NMe2)4", "note": "1s of C in Zr(NMe2)4, bonded to 3 H and N; its sort is unchecked against measurements", "r²SCAN": 290.52, "HSE06": 290.48, "PBEsol": 290.38}, {"member": "Sn(NMe2)4", "note": "1s of C in Sn(NMe2)4, bonded to 3 H and N; its own record has a doubt; its sort is unchecked against measurements. Its energy was slow to settle, probably as electrons drifted into a level that the hole pulls down, so every functional's value may include some or all of that transfer.", "HSE06": 291.12, "PBEsol": 290.97}, {"member": "Hf(NMe2)4", "note": "1s of C in Hf(NMe2)4, bonded to 3 H and N; its sort is unchecked against measurements", "r²SCAN": 290.92, "HSE06": 290.87, "PBEsol": 290.86}]}, {"quantity": "shift from the substrate's own line, of a surface atom that the species has changed, in eV", "methods_and_checks": ["Plane-wave PAW DFT in VASP 6.6.1, as the difference of total energies with and without a core hole, corrected on a surface for the hole's periodic images. Each functional takes the same structure, which r²SCAN+rVV10 in our DFT code relaxed, mostly from a learned potential's proposal. Each element's binding energies are tied to one measured line, so the functionals' agreement on their size shows little, and it's their changes between members that test them. The runs have a frozen core, and on our test molecules r²SCAN's 2p shifts of Al, Si, P and S were on average 6 to 7% larger than all-electron PySCF's, by up to 0.6 eV, and some metals' were off by as large a share or more. A small shift whose initial- and final-state parts nearly cancel can be off by a larger one. A member with unlike atoms of an element gives the sort that its note names. Unless the quantity names an element, that atom can be of another element from one member to the next, as the one that binds comes first. Outside metals each face has its own zero, its vacuum level, so a change of binding energy between faces includes that of their potentials, and spectra wouldn't show it as it stands. Members can differ in their site and coverage, and their own records have the known errors."], "members": [{"member": "Ti(NMe2)4", "note": "3d5/2 of surface Ge bonded to 3 Ge, and to N of the species; its sort is unchecked against measurements", "r²SCAN": 0.15, "HSE06": 0.18, "PBEsol": 0.1}, {"member": "Zr(NMe2)4", "note": "3d5/2 of surface Ge bonded to 3 Ge, and to N of the species; its sort is unchecked against measurements", "r²SCAN": 0.22, "HSE06": 0.24, "PBEsol": 0.18}, {"member": "Sn(NMe2)4", "note": "3d5/2 of surface Ge bonded to 3 Ge, and to N of the species; its sort is unchecked against measurements", "r²SCAN": 0.36, "HSE06": 0.43, "PBEsol": 0.28}, {"member": "Hf(NMe2)4", "note": "3d5/2 of surface Ge bonded to 3 Ge, and to N of the species; its sort is unchecked against measurements", "r²SCAN": 0.17, "HSE06": 0.2, "PBEsol": 0.14}], "agreement": {"margin": 0.1, "all methods": {"on_each_member's_sign": {"agree": 3, "disagree": 0, "too_close_to_tell": 1}, "on_each_pair's_order": {"agree": 2, "disagree": 0, "too_close_to_tell": 4}}, "HSE06 against r²SCAN": {"on_each_member's_sign": {"agree": 4, "disagree": 0}, "on_each_pair's_order": {"agree": 3, "disagree": 0, "too_close_to_tell": 3}, "mean_difference": 0.0375, "mean_absolute_difference_as_percent_of_the_mean_size": 16.7, "mean_absolute_difference_in_changes_between_members_as_percent_of_their_mean_size": 22.1}, "PBEsol against r²SCAN": {"on_each_member's_sign": {"agree": 3, "disagree": 0, "too_close_to_tell": 1}, "on_each_pair's_order": {"agree": 2, "disagree": 0, "too_close_to_tell": 4}, "mean_difference": -0.05, "mean_absolute_difference_as_percent_of_the_mean_size": 22.2, "mean_absolute_difference_in_changes_between_members_as_percent_of_their_mean_size": 23.5}}}]}